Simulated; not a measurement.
{"material": "amorphous Ta₂O₅", "defect": "interstitial Ti", "method": "These results are calculated by density functional theory, in the hybrid HSE06 unless a key names another functional. The film is modelled by 6 periodic cells, with no surface, which were chosen from 8 for a low energy and a wide gap. First the learned potential PET-MAD-S 1.6 quenched them from the melt at about 70 K/ps, with springs to keep hot anions from pairing. r²SCAN then aged each by keeping whichever of over 100 local disturbances lowered it, and r²SCAN+rVV10 relaxed it to zero stress. Plain r²SCAN then relaxed its atoms once more. Each site is a random hollow of a cell. The film only relaxes about the defect, and isn't melted or annealed with it, so an impurity that was there during growth may be bonded otherwise. The search can move the defect by a bond or more, and to another place at each charge. Our plane-wave PAW DFT code relaxed each charge at fixed volume and spin, first in r²SCAN (500 eV) from distorted starts and from the neighbouring charges' structures, and then in HSE06 (450 eV) from the best of those, at Γ. Spin–orbit coupling and zero-point motion are left out. Charged cells have Kumagai and Oba's correction, and vertical levels that of Gake et al., both in our own code, with the film's dielectric constants from perturbation theory in r²SCAN, at Γ in one to three of its cells.", "known_error": "In our tests, mostly on vacancies, H and main-group guests in oxides and nitrides, a site's thermodynamic level in HSE06 moved by 0.05 eV in VASP at the same structures (root mean square), by 0.2 in a cell four times as large, and by 0.2 with 60% more starts, which moved a mean of six sites by 0.1. Most hardly moved, and a few by 1 eV or more. Those starts moved HSE06's vertical levels by 0.4 eV, and formation energies in both HSE06 and r²SCAN by 0.2, apart from two sites in Si₃N₄. Where we compared them, HSE06's gaps of such cells lay from about 1.5 eV under measured ones (SiO₂ and AlN) to about 1 over (Nb₂O₅), so whether a level near an edge is in a real film's gap isn't settled.", "check_against_measurements": "In HSE06, eleven vertical levels in amorphous oxides were 0.9 eV from measured absorption, photoemission and detrapping energies (root mean square), which misses our bar of 0.6, though an absorption also has the attraction that these leave out. The error in a change was 1.2 eV, against 2.1 for predicting none. HSE06's thermodynamic levels in two silicate glasses failed against redox potentials in melts: under 80% of pairs were in order, and changes were worse than predicting none. A melt compensates each charge and these cells don't, and the errors follow the defect's charge, by about 1 eV for each unit.", "definitions": "A level is the Fermi level at which two relaxed charges are equal in energy, whatever barrier lies between them. A vertical level keeps the atoms of its first charge, and has no attraction between electron and hole. Each method's edges are its own highest filled and lowest empty levels of the same cell with nothing added. They can be tail states, and they and the film's own traps can lie on the miscoordinated atoms that a fast quench leaves. U is the level at which a charge gains an electron less that at which it loses one. It is given only at sites where every carrier is on or beside the defect, and the spin on the Ti changes in both steps with no bond between anions made or broken, so its mean needn't be the difference of the mean levels. A carrier counts as spread if under about half of it lies in a sphere of 15 atoms' volume. So small a cell can't hold a shallow, hydrogen-like state. A state with no unpaired electron is spin-restricted. Each method has its own state of each charge, which is the lowest that it found, except that one with a spread carrier has to be 0.7 eV lower to count, and one with a carrier trapped elsewhere 0.5 eV. Charges that weren't tried can be lower, as the film itself can trap further carriers. A bond is any contact within 0.45 Å of the covalent radii's sum that no third atom bridges at over 80°. Formation energies have the Fermi level at the method's own valence edge, and exchange atoms with ω-Ti. They leave out what the glass itself gained, where undoing the defect shows a gain. If the Ti held all the change, its formal valence would be the charge. An atom's spin or share is that in its Voronoi cell.", "charges_tried": ["+4", "+3", "+2", "+1", "0"], "site": "4 of 6", "place_angstrom": [8.35, 1.59, 8.03], "the_host_cells_atoms_by_number_of_bonds_in_r2scan": {"O": {"2": 60, "3": 15}, "Ta": {"4": 1, "5": 14, "6": 14, "7": 1}}, "structure_before_relaxing_made_from_the_r2scan_host": {"lattice_angstrom": [[11.385, -0.149, 0.019], [-0.15, 11.592, -0.033], [0.018, -0.032, 11.585]], "positions_angstrom": {"O1": [10.08, 2.67, 7.03], "O2": [6.6, 0.81, 3.03], "O3": [1.36, 6.99, 7.25], "O4": [3.78, 0.42, 7.86], "O5": [0.48, 7.33, 9.8], "O6": [8.26, 4.22, 11.68], "O7": [0.49, 2.14, 9.58], "O8": [6.89, 9.37, 9.47], "O9": [7.6, 3.61, 7.08], "O10": [2.51, 10.36, 0.51], "O11": [4.69, 9.65, 7.81], "O12": [7.02, 8.35, 1.96], "O13": [11.04, 9.82, 5.12], "O14": [7.84, -1.3, 3.63], "O15": [6.18, 9.3, 5.57], "O16": [6.3, 3.47, 1.63], "O17": [4.39, 12.11, 4.33], "O18": [3.3, 6.65, 11.03], "O19": [7.62, 5.57, 5.23], "O20": [2.9, 8.93, 9.8], "O21": [3.16, 3.26, 3.51], "O22": [10.96, 4.2, 2.57], "O23": [5.86, 11.61, 6.14], "O24": [5.0, 9.76, 3.15], "O25": [5.49, 5.91, 6.39], "O26": [0.71, 3.21, 4.6], "O27": [2.99, 5.38, 8.45], "O28": [10.39, 6.23, 0.28], "O29": [1.05, 8.03, 0.74], "O30": [7.23, 1.32, 10.94], "O31": [9.91, 0.61, 10.91], "O32": [1.83, 5.92, 3.08], "O33": [3.13, 7.97, 2.15], "O34": [2.7, 1.44, 5.53], "O35": [10.83, 11.57, 8.2], "O36": [8.93, 3.02, 9.53], "O37": [5.44, 6.15, 1.56], "O38": [9.92, 4.56, 5.12], "O39": [10.57, 9.06, 7.38], "O40": [4.81, 8.71, 12.05], "O41": [4.74, -0.13, -0.85], "O42": [8.76, 2.34, 4.22], "O43": [1.4, 4.73, 10.34], "O44": [5.26, 4.44, 10.68], "O45": [5.44, 7.28, 4.06], "O46": [7.19, 8.03, 7.38], "O47": [10.53, 6.99, 5.65], "O48": [8.61, 5.39, 2.57], "O49": [8.7, 2.24, 1.59], "O50": [7.46, 10.57, 0.38], "O51": [10.63, 3.26, 0.09], "O52": [1.69, 3.47, 1.33], "O53": [5.51, 6.9, 9.08], "O54": [4.97, 2.94, 6.67], "O55": [10.93, 4.89, 8.23], "O56": [8.29, 5.77, 8.56], "O57": [1.56, 8.15, 4.63], "O58": [6.59, 11.63, 8.61], "O59": [1.82, 9.71, 7.11], "O60": [1.99, 11.42, 9.68], "O61": [3.05, 2.33, 10.8], "O62": [9.18, 7.98, 10.01], "O63": [1.12, 0.97, 0.16], "O64": [9.67, 8.7, 1.1], "O65": [7.14, 6.5, 11.04], "O66": [0.72, 9.73, 2.76], "O67": [3.63, 1.03, 1.75], "O68": [6.24, 3.42, 4.28], "O69": [1.26, 0.86, 3.19], "O70": [10.63, 0.6, 5.22], "O71": [8.32, 10.63, 6.8], "O72": [10.82, 6.96, 3.08], "O73": [11.19, 9.85, 10.6], "O74": [8.25, 7.74, 4.51], "O75": [9.77, 11.05, 2.4], "Ta76": [10.14, 10.75, 6.67], "Ta77": [4.39, 1.2, 6.33], "Ta78": [9.17, 4.08, 8.09], "Ta79": [6.02, 10.81, 4.24], "Ta80": [3.07, 0.58, 0.01], "Ta81": [1.41, 4.15, 3.03], "Ta82": [7.3, 2.46, 2.95], "Ta83": [11.18, 10.98, 3.55], "Ta84": [1.27, 3.03, 11.06], "Ta85": [6.26, 4.25, 5.96], "Ta86": [4.24, 5.78, 9.75], "Ta87": [8.92, 2.14, 11.29], "Ta88": [6.42, 4.98, 0.48], "Ta89": [9.8, 4.78, 1.17], "Ta90": [3.02, 1.44, 3.56], "Ta91": [6.43, 11.18, 10.41], "Ta92": [1.08, 5.91, 8.8], "Ta93": [5.16, 7.96, 2.25], "Ta94": [10.33, 2.7, 5.2], "Ta95": [8.29, 9.75, 1.81], "Ta96": [1.19, 7.81, 2.8], "Ta97": [0.49, 8.29, 6.22], "Ta98": [10.72, 8.1, 11.14], "Ta99": [2.96, 10.22, 8.42], "Ta100": [6.54, 9.98, 7.49], "Ta101": [7.51, 7.32, 9.38], "Ta102": [2.94, 8.55, 11.71], "Ta103": [0.22, 0.26, 10.04], "Ta104": [6.63, 7.31, 5.51], "Ta105": [9.4, 6.22, 4.26], "Ti106": [8.35, 1.59, 8.03]}}, "gap_in_hse06_ev": 5.05, "gap_in_r2scan_ev": 3.94, "levels": [{"charges": "+4/+3", "above_valence_edge_in_hse06_ev": 3.37, "below_conduction_edge_in_hse06_ev": 1.69, "above_valence_edge_in_r2scan_ev": 2.75}, {"charges": "+3/+2", "above_valence_edge_in_hse06_ev": 4.17, "below_conduction_edge_in_hse06_ev": 0.88, "above_valence_edge_in_r2scan_ev": 3.38}, {"charges": "+2/+1", "above_valence_edge_in_hse06_ev": 4.02, "below_conduction_edge_in_hse06_ev": 1.03, "above_valence_edge_in_r2scan_ev": 3.12}, {"charges": "+1/0", "above_valence_edge_in_hse06_ev": 4.45, "below_conduction_edge_in_hse06_ev": 0.61, "above_valence_edge_in_r2scan_ev": 3.75, "notes_on_hse06": ["Here a carrier lies mainly on the film's atoms beyond the defect's first neighbours at charge 0, in a trap that the film has anyway or that the defect made."]}, {"charges": "+3/+1", "above_valence_edge_in_hse06_ev": 4.1, "below_conduction_edge_in_hse06_ev": 0.96, "above_valence_edge_in_r2scan_ev": 3.25}], "vertical_levels": [{"from_charge": "+4", "to_charge": "+3", "above_valence_edge_in_hse06_ev": 4.48, "below_conduction_edge_in_hse06_ev": 0.57}, {"from_charge": "+3", "to_charge": "+4", "above_valence_edge_in_hse06_ev": 2.05, "below_conduction_edge_in_hse06_ev": 3.0}, {"from_charge": "+2", "to_charge": "+3", "above_valence_edge_in_hse06_ev": 3.02, "below_conduction_edge_in_hse06_ev": 2.03}, {"from_charge": "+2", "to_charge": "+1", "above_valence_edge_in_hse06_ev": 4.69, "below_conduction_edge_in_hse06_ev": 0.36}, {"from_charge": "+1", "to_charge": "+2", "above_valence_edge_in_hse06_ev": 3.43, "below_conduction_edge_in_hse06_ev": 1.62}], "u_by_charge_in_hse06_ev": {"+3": 0.8, "+2": -0.14}, "states_in_hse06": [{"charge": "+4", "unpaired_electrons": 0, "lowest_of_the_charges_tried_at_fermi_levels": "below 3.37 eV", "formation_energy_in_r2scan_ev": -12.81, "correction_included_in_hse06_ev": 1.62, "bonds_of_the_added_Ti": "O at 1.75, O at 1.80, O at 1.86, O at 1.98, O at 2.13 Å", "unpaired_electrons_tried_in_either_method": [0], "starts": {"HSE06": 1, "r²SCAN": 12}, "largest_force_ev_per_angstrom": 0.042, "relaxed_positions_of_atoms_that_moved_over_0.15_angstrom": {"O2": [6.72, 0.98, 3.19], "O5": [0.34, 7.2, 9.86], "O7": [0.54, 2.26, 9.43], "O9": [7.62, 3.67, 7.29], "O10": [2.37, 10.37, 0.4], "O19": [7.94, 5.71, 5.83], "O25": [5.52, 5.93, 6.22], "O28": [10.27, 6.13, 0.46], "O31": [9.89, 0.88, 10.47], "O35": [10.67, 11.72, 8.25], "O36": [9.1, 3.06, 9.44], "O38": [9.96, 4.52, 5.37], "O42": [9.04, 2.38, 4.07], "O47": [10.46, 6.93, 5.85], "O48": [8.67, 5.11, 2.81], "O49": [8.78, 2.45, 1.55], "O50": [7.61, 10.63, 0.3], "O52": [1.79, 3.58, 1.31], "O53": [5.52, 6.8, 8.97], "O55": [10.93, 4.85, 8.07], "O56": [8.44, 6.05, 8.42], "O60": [1.89, 11.39, 9.56], "O62": [9.09, 7.98, 10.18], "O64": [9.7, 8.65, 1.24], "O68": [6.6, 3.63, 4.42], "O70": [10.74, 0.59, 5.32], "O73": [11.09, 9.77, 10.72], "O74": [8.22, 7.59, 4.33], "Ta78": [9.15, 4.8, 7.23], "Ta81": [1.55, 4.21, 3.06], "Ta82": [7.42, 2.62, 2.96], "Ta85": [6.26, 4.23, 6.11], "Ta87": [8.78, 2.3, 11.19], "Ta89": [9.79, 4.59, 1.29], "Ta94": [10.5, 2.56, 5.15], "Ta98": [10.61, 7.88, 11.27], "Ta103": [0.25, 0.01, 10.21], "Ti106": [10.34, 1.99, 8.71]}}, {"charge": "+3", "unpaired_electrons": 1, "carriers": "on or beside the defect", "lowest_of_the_charges_tried_at_fermi_levels": "above 3.37 eV and below 4.10 eV", "formation_energy_in_r2scan_ev": -10.06, "correction_included_in_hse06_ev": 1.04, "bonds_of_the_added_Ti": "O at 1.80, O at 1.94, O at 1.97, O at 2.04, O at 2.06 Å", "atoms_with_most_spin": [{"atom": "Ti106", "spin": 0.75}], "other_minima": [{"uncorrected_energy_over_this_in_hse06_ev": 0.25, "unpaired_electrons": 1}], "unpaired_electrons_tried_in_either_method": [1], "starts": {"HSE06": 2, "r²SCAN": 15}, "largest_force_ev_per_angstrom": 0.027, "relaxed_positions_of_atoms_that_moved_over_0.15_angstrom": {"O1": [9.88, 2.55, 6.97], "O2": [6.78, 0.94, 3.1], "O5": [0.31, 7.16, 9.86], "O6": [8.18, 4.36, 11.58], "O7": [0.67, 2.21, 9.45], "O9": [7.41, 3.56, 7.27], "O17": [4.5, 12.22, 4.28], "O19": [7.87, 5.64, 5.9], "O25": [5.44, 5.92, 6.19], "O28": [10.25, 6.15, 0.49], "O31": [9.89, 0.92, 10.44], "O34": [2.67, 1.21, 5.49], "O36": [8.99, 3.25, 9.26], "O38": [9.89, 4.5, 5.5], "O42": [9.02, 2.4, 4.02], "O47": [10.48, 6.98, 5.8], "O48": [8.65, 5.11, 2.83], "O49": [8.76, 2.56, 1.46], "O50": [7.6, 10.66, 0.3], "O53": [5.49, 6.81, 8.94], "O54": [4.84, 2.95, 6.54], "O55": [10.91, 4.75, 8.11], "O56": [8.36, 5.95, 8.49], "O62": [9.09, 7.95, 10.15], "O65": [6.97, 6.55, 10.98], "O68": [6.57, 3.6, 4.35], "O72": [10.84, 6.86, 3.23], "O73": [11.09, 9.78, 10.7], "O74": [8.18, 7.53, 4.39], "Ta78": [9.02, 4.58, 7.41], "Ta82": [7.42, 2.61, 2.88], "Ta87": [8.81, 2.46, 11.02], "Ta89": [9.75, 4.6, 1.33], "Ta94": [10.43, 2.56, 5.17], "Ta98": [10.61, 7.88, 11.26], "Ta103": [0.26, 0.04, 10.19], "Ta105": [9.48, 6.17, 4.38], "Ti106": [10.41, 1.98, 8.75]}}, {"charge": "+2", "unpaired_electrons": 2, "carriers": "on or beside the defect", "formation_energy_in_r2scan_ev": -6.68, "correction_included_in_hse06_ev": 0.63, "bonds_of_the_added_Ti": "O at 1.92, O at 1.93, O at 1.99, O at 2.04, O at 2.15 Å", "atoms_with_most_spin": [{"atom": "Ti106", "spin": 1.21}, {"atom": "Ta87", "spin": 0.18, "from_the_added_atom_angstrom": 2.8, "bonds": "O at 1.89, O at 1.96, O at 1.97, O at 2.02, O at 2.09, O at 2.10 Å"}, {"atom": "Ta103", "spin": 0.13, "from_the_added_atom_angstrom": 2.8, "bonds": "O at 1.86, O at 1.94, O at 1.98, O at 1.99, O at 2.10, O at 2.15 Å"}], "unpaired_electrons_tried_in_either_method": [0, 2], "starts": {"HSE06": 2, "r²SCAN": 20}, "largest_force_ev_per_angstrom": 0.032, "relaxed_positions_of_atoms_that_moved_over_0.15_angstrom": {"O1": [9.9, 2.45, 7.01], "O5": [0.37, 7.18, 9.87], "O9": [7.43, 3.67, 7.13], "O26": [0.68, 3.31, 4.73], "O28": [10.32, 6.17, 0.47], "O31": [9.92, 0.82, 10.68], "O34": [2.67, 1.25, 5.51], "O36": [8.96, 3.23, 9.3], "O38": [9.74, 4.52, 5.68], "O42": [8.88, 2.47, 4.09], "O48": [8.64, 5.24, 2.77], "O49": [8.75, 2.51, 1.52], "O54": [4.85, 2.96, 6.57], "O55": [11.03, 4.75, 8.16], "O56": [8.38, 5.94, 8.36], "Ta78": [9.15, 4.39, 7.68], "Ta87": [8.84, 2.39, 11.13], "Ta89": [9.76, 4.66, 1.32], "Ta98": [10.64, 7.93, 11.22], "Ta103": [0.27, 0.08, 10.26], "Ta105": [9.37, 6.22, 4.42], "Ti106": [10.27, 1.81, 8.8]}}, {"charge": "+1", "unpaired_electrons": 1, "carriers": "on or beside the defect", "lowest_of_the_charges_tried_at_fermi_levels": "above 4.10 eV and below 4.45 eV", "formation_energy_in_r2scan_ev": -3.56, "correction_included_in_hse06_ev": 0.27, "bonds_of_the_added_Ti": "O at 1.93, O at 1.97, O at 2.01, O at 2.06, O at 2.17 Å", "atoms_with_most_spin": [{"atom": "Ti106", "spin": 0.8}], "other_minima": [{"uncorrected_energy_over_this_in_hse06_ev": 0.24, "unpaired_electrons": 3, "carriers": "some trapped elsewhere in the film"}], "unpaired_electrons_tried_in_either_method": [1, 3], "starts": {"HSE06": 2, "r²SCAN": 26}, "largest_force_ev_per_angstrom": 0.038, "relaxed_positions_of_atoms_that_moved_over_0.15_angstrom": {"O1": [9.95, 2.46, 7.05], "O2": [6.76, 0.86, 2.99], "O5": [0.38, 7.18, 9.88], "O6": [8.22, 4.37, 11.64], "O17": [4.52, 12.24, 4.27], "O22": [10.97, 4.13, 2.71], "O26": [0.69, 3.29, 4.74], "O28": [10.32, 6.16, 0.49], "O31": [9.92, 0.77, 10.78], "O34": [2.69, 1.22, 5.49], "O36": [8.88, 3.3, 9.32], "O38": [9.76, 4.53, 5.65], "O42": [8.86, 2.44, 4.16], "O48": [8.66, 5.26, 2.8], "O49": [8.8, 2.56, 1.57], "O54": [4.86, 2.96, 6.55], "O55": [11.04, 4.77, 8.15], "O56": [8.38, 5.94, 8.36], "O65": [7.01, 6.52, 10.92], "O72": [10.83, 6.91, 3.22], "O73": [11.13, 9.74, 10.7], "Ta78": [9.16, 4.35, 7.72], "Ta87": [8.82, 2.41, 11.1], "Ta89": [9.76, 4.65, 1.34], "Ta98": [10.65, 7.93, 11.23], "Ta103": [0.2, 0.1, 10.28], "Ta105": [9.39, 6.2, 4.43], "Ti106": [10.17, 1.81, 8.9]}}, {"charge": "0", "unpaired_electrons": 0, "carriers": "some trapped elsewhere in the film", "lowest_of_the_charges_tried_at_fermi_levels": "above 4.45 eV", "formation_energy_in_r2scan_ev": 0.19, "bonds_of_the_added_Ti": "O at 1.81, O at 1.99, O at 2.03, O at 2.05, O at 2.08 Å", "trapped_pairs": [{"what": "a pair of electrons", "mainly_on": [{"atom": "Ta87", "share": 0.29, "from_the_added_atom_angstrom": 2.7, "bonds": "O at 1.98, O at 2.04, O at 2.05, O at 2.06, O at 2.07, O at 2.16 Å"}, {"atom": "Ta89", "share": 0.26, "from_the_added_atom_angstrom": 4.7, "bonds": "O at 1.88, O at 1.98, O at 2.05, O at 2.06, O at 2.07, O at 2.21 Å"}]}], "other_minima": [{"uncorrected_energy_over_this_in_hse06_ev": 0.18, "unpaired_electrons": 2}, {"uncorrected_energy_over_this_in_hse06_ev": 0.34, "unpaired_electrons": 4, "carriers": "some away from the defect"}], "unpaired_electrons_tried_in_either_method": [0, 2, 4], "starts": {"HSE06": 3, "r²SCAN": 31}, "largest_force_ev_per_angstrom": 0.021, "relaxed_positions_of_atoms_that_moved_over_0.15_angstrom": {"O1": [9.96, 2.43, 7.08], "O2": [6.75, 0.92, 3.07], "O5": [0.38, 7.2, 9.84], "O6": [8.02, 4.45, 11.68], "O7": [0.64, 2.18, 9.52], "O9": [7.46, 3.63, 7.19], "O17": [4.49, 12.22, 4.28], "O19": [7.67, 5.65, 5.51], "O25": [5.39, 5.95, 6.22], "O26": [0.69, 3.27, 4.75], "O28": [10.27, 6.09, 0.36], "O30": [7.27, 1.45, 10.9], "O31": [9.92, 0.8, 10.7], "O34": [2.67, 1.21, 5.5], "O36": [9.11, 3.41, 9.32], "O38": [9.79, 4.49, 5.67], "O44": [5.11, 4.39, 10.59], "O48": [8.71, 5.14, 2.9], "O49": [8.74, 2.56, 1.58], "O50": [7.59, 10.62, 0.3], "O51": [10.83, 3.18, 0.11], "O53": [5.48, 6.84, 8.79], "O55": [11.07, 4.79, 8.11], "O56": [8.38, 5.97, 8.36], "O62": [9.08, 7.86, 10.13], "O65": [6.8, 6.55, 10.88], "O68": [6.39, 3.57, 4.31], "O73": [11.07, 9.73, 10.69], "Ta78": [9.16, 4.45, 7.66], "Ta82": [7.38, 2.61, 2.9], "Ta84": [1.38, 3.04, 11.17], "Ta87": [8.97, 2.59, 11.11], "Ta88": [6.22, 4.96, 0.43], "Ta89": [9.73, 4.51, 1.22], "Ta91": [6.55, 11.37, 10.44], "Ta98": [10.6, 7.85, 11.23], "Ta101": [7.37, 7.43, 9.34], "Ta103": [0.19, 0.06, 10.25], "Ta105": [9.37, 6.14, 4.39], "Ti106": [10.32, 1.83, 8.94]}}]}